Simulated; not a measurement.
{"material": "amorphous SiO₂/largely crystalline HfO₂ with an oxide layer of 75% Pm and 25% Pb", "family": "dipole layers between amorphous silica and largely crystalline hafnia", "design": {"dopant": "Pm", "codopant": "Pb", "share": 25}, "added_cations_1e14_per_cm2": {"Pb": 1.81, "Pm": 5.44}, "method": "Learned potentials made this structure. NEP89 quenched the two films, and PET-MAD relaxed them, and then, with every mass set to 25 u, melted the middle of the stack at 5000 K, held it at 3200 K for 4.5 ps, cooled it to 1400 K in 9 ps and then to 100 K, and relaxed it. r²SCAN in our DFT code at 500 eV (PAW, Γ point, dipole correction) then relaxed it for up to 12 steps, towards 0.12 eV/Å. Atoms tagged 0 stayed where the potentials put them, and those tagged 2 moved as one body. The undoped stacks' and crystalline oxides' values were calculated beforehand in our DFT code, with the same PAW files. A threshold shift is the vacuum step of a blank, which is the same stack with a layer of HfO₂, less this stack's. The learned potential is poor for open 4f shells, so it melted La in place of Pm, and only the DFT relaxation tells the two apart. There Pm is trivalent, with its 4f electrons held in the core, so their levels are left out of the gap.", "check_against_measurements": "This method missed its check: for six elements, differences between mean shifts were 0.32 V off, where 0.25 was allowed and predicting no change gives 0.44. That supports a large change's direction, and not its size. The other quantities are unchecked. No measured shift was compared for Pb. No measured shift was compared for Pm.", "limits": "There is no silicon channel, gate metal or fixed charge, and the layer was put at the interface by hand. The potentials have no explicit long-range electrostatics. PET-MAD's energies favour large dipoles more than r²SCAN's do, so it probably exaggerates differences between layers. The slab's free faces can set its gap. The melt's height is fixed by an assumed volume for each oxide, which the added thickness mostly repeats.", "note": "This is one small glass. Its step scatters from glass to glass by 0.6 to 1.2 V, depending on the layer, so only the mean of many is a prediction. A state's shares are as our DFT code divides it among the atoms, and another division would give other shares.", "caution": "Some of these results are doubtful; see the notes after them.", "zero_of_the_shifts": "The blank only adds HfO₂ to HfO₂, which should shift nothing, yet its vacuum step lies 0.26 ± 0.05 V from that of the stack with no layer, for an unknown cause. So the zero of these shifts is unsure by about that much, and those from the blank were mostly more negative than the measured ones.", "threshold_shift_of_all_cells_V": {"mean": -0.621, "standard_error": 0.069, "cells": 128, "mean_from_the_stack_with_no_layer": -0.356}, "r2SCAN": {"vacuum_step_hafnia_less_silica_eV": -0.215, "slab_gap_eV": 3.701, "highest_filled_state_shares": {"Si": 0.0, "O": 0.93, "Hf": 0.05, "Pm": 0.01, "Pb": 0.01}, "lowest_empty_state_shares": {"Si": 0.04, "O": 0.46, "Hf": 0.06, "Pm": 0.25, "Pb": 0.19}, "threshold_shift_V": -1.386, "largest_force_left_eV_per_angstrom": 0.112, "dopants": {"Pb": {"effective_coordination_number": 3.27, "oxygen_bond_angstrom": 2.346, "share_of_its_oxygens_on_Si": 0.14, "share_of_its_oxygens_on_Hf": 1.0}, "Pm": {"effective_coordination_number": 5.25, "oxygen_bond_angstrom": 2.359, "share_of_its_oxygens_on_Si": 0.34, "share_of_its_oxygens_on_Hf": 0.69}}, "Si_O_Si_bridges": 43, "oxygens_on_one_Si": 10, "O_O_bonds": 0}, "structure_from_the_learned_potentials": {"cell_angstrom": [10.5, 10.5, 29.0], "elements": "Si Si Si Si O Si O O O O O O O O Si O Si O O O O Si Si O Si O Si Si O Si O Si O O Si O O Si Si O Si O O O Si O Si O O O O O O O O Si O O O Si O O O O O O Si O O O Si O O O O Hf Hf Hf O O Hf O Hf O Hf O O Hf O O Hf Hf O O Hf Hf O O Hf Hf O O O O Hf O O Hf O Hf O O Hf O O O O O O O Hf O O O O Hf Hf O O O O O Hf Hf O O O O O O O O Hf Hf O O Pm O Pb Pm O Pm O Pm Pm O Pm O O O O Pb O", "tags": "1011010101001010100110011001000000101001000111001101111100101101010111101222222221111221111221211111112211122121212122121112112122111222121222221111111111111111111", "positions_angstrom": [[4.701, 1.282, 10.799], [0.029, 0.477, 6.006], [4.423, 3.86, 9.29], [2.126, 2.193, 9.745], [0.359, 4.674, 5.367], [9.616, 2.586, 10.759], [9.82, 3.483, 7.389], [8.74, 1.373, 11.419], [0.684, 6.24, 7.576], [5.112, 0.096, 9.758], [0.181, 1.954, 5.354], [3.672, 9.9, 7.658], [10.242, 7.488, 9.849], [10.15, 7.222, 5.378], [6.117, 10.453, 16.876], [7.643, 7.976, 5.456], [10.333, 6.126, 8.981], [6.54, 6.491, 7.254], [8.519, 3.264, 5.086], [3.371, 8.728, 10.228], [1.49, 8.416, 11.782], [5.299, 6.483, 8.266], [2.772, 0.63, 7.057], [1.986, 6.88, 16.733], [8.428, 10.273, 11.096], [7.267, 3.893, 7.308], [9.726, 9.904, 8.527], [3.237, 5.212, 12.851], [4.418, 3.445, 7.757], [9.18, 8.419, 5.882], [9.658, 9.838, 5.207], [4.358, 3.107, 6.187], [4.987, 6.878, 5.175], [2.139, 1.494, 8.285], [0.342, 5.019, 11.786], [1.559, 10.446, 6.214], [3.377, 6.587, 11.948], [0.732, 6.16, 5.946], [6.57, 6.749, 5.665], [5.299, 8.028, 8.795], [3.713, 6.039, 5.838], [9.44, 8.628, 7.501], [3.912, 6.239, 7.442], [5.266, 2.742, 10.155], [4.352, 9.322, 9.072], [4.578, 4.329, 12.629], [8.556, 4.02, 8.263], [9.779, 0.637, 7.451], [5.407, 1.301, 12.24], [10.198, 6.204, 12.612], [2.232, 6.563, 5.445], [0.574, 2.194, 10.209], [5.225, 5.298, 9.419], [9.734, 9.412, 11.634], [8.54, 3.178, 9.654], [3.127, 8.176, 11.749], [7.074, 5.351, 5.015], [8.817, 5.601, 8.586], [3.876, 8.913, 12.961], [9.993, 3.36, 5.778], [9.776, 3.711, 11.919], [2.854, 3.671, 9.707], [3.708, 4.437, 5.49], [0.582, 9.778, 9.436], [3.584, 1.677, 6.098], [3.023, 5.491, 14.458], [7.146, 3.866, 5.684], [0.972, 9.202, 15.31], [0.45, 5.134, 10.122], [8.465, 10.158, 9.476], [0.364, 8.722, 10.677], [5.812, 2.971, 5.453], [10.293, 1.697, 15.307], [0.691, 6.624, 23.932], [7.694, 6.624, 23.925], [4.194, 0.005, 22.454], [5.943, 2.67, 23.555], [7.693, 0.007, 22.456], [5.943, 4.14, 22.162], [9.446, 6.669, 21.969], [9.442, 2.669, 23.561], [9.674, 7.442, 16.148], [8.329, 1.264, 15.46], [9.143, 5.619, 18.177], [1.41, 1.104, 16.496], [5.945, 6.668, 21.969], [9.444, 4.14, 22.171], [4.827, 4.273, 18.662], [6.557, 3.114, 18.955], [1.341, 8.054, 19.269], [2.603, 4.976, 16.409], [7.694, 5.255, 22.452], [7.689, 3.817, 23.982], [8.416, 10.229, 14.258], [0.694, 5.257, 22.458], [9.191, 6.756, 19.833], [4.362, 4.008, 16.727], [1.487, 3.342, 16.409], [8.464, 3.758, 18.696], [2.556, 9.839, 19.349], [0.675, 5.485, 20.338], [2.21, 1.304, 18.39], [2.44, 1.421, 21.972], [2.442, 9.393, 22.171], [9.421, 0.173, 19.209], [0.722, 0.046, 20.26], [5.596, 8.981, 16.417], [0.691, 0.007, 22.458], [5.945, 1.417, 21.972], [5.626, 7.137, 19.945], [2.44, 6.671, 21.974], [3.877, 8.07, 19.63], [4.193, 5.256, 22.453], [7.739, 0.009, 17.18], [4.195, 6.622, 23.928], [4.167, 2.779, 19.832], [9.442, 9.392, 22.166], [4.194, 3.815, 23.98], [4.298, 5.527, 20.369], [5.944, 9.389, 22.165], [5.708, 1.379, 19.836], [7.592, 0.375, 20.175], [9.744, 2.29, 19.178], [0.693, 1.375, 23.933], [7.438, 7.792, 19.766], [2.403, 6.482, 19.807], [2.443, 2.669, 23.558], [2.72, 4.897, 18.533], [7.692, 9.066, 23.982], [0.69, 9.067, 23.983], [4.166, 0.105, 20.382], [9.463, 8.542, 18.679], [0.529, 8.413, 17.241], [2.442, 7.92, 23.559], [4.194, 9.064, 23.982], [0.694, 3.817, 23.985], [7.684, 2.693, 14.144], [7.694, 1.374, 23.931], [2.436, 9.517, 17.413], [4.192, 1.373, 23.927], [2.443, 4.142, 22.169], [9.443, 1.42, 21.975], [5.944, 7.918, 23.555], [9.442, 7.918, 23.555], [8.44, 3.145, 16.798], [7.916, 5.194, 20.352], [6.265, 9.435, 13.701], [6.088, 0.853, 15.486], [9.897, 3.951, 15.29], [7.548, 7.463, 16.873], [3.007, 0.744, 15.359], [1.701, 2.774, 19.906], [5.828, 6.048, 18.281], [3.158, 8.727, 15.359], [9.69, 8.16, 13.961], [1.812, 4.533, 12.329], [6.671, 3.323, 12.348], [10.448, 10.498, 17.46], [7.42, 7.645, 14.592], [7.139, 9.617, 11.674], [3.06, 1.351, 10.789], [4.439, 2.348, 14.87], [5.278, 0.597, 18.056]]}, "structure_after_r2SCAN": {"cell_angstrom": [10.5, 10.5, 29.0], "elements": "Si Si Si Si O Si O O O O O O O O Si O Si O O O O Si Si O Si O Si Si O Si O Si O O Si O O Si Si O Si O O O Si O Si O O O O O O O O Si O O O Si O O O O O O Si O O O Si O O O O Hf Hf Hf O O Hf O Hf O Hf O O Hf O O Hf Hf O O Hf Hf O O Hf Hf O O O O Hf O O Hf O Hf O O Hf O O O O O O O Hf O O O O Hf Hf O O O O O Hf Hf O O O O O O O O Hf Hf O O Pm O Pb Pm O Pm O Pm Pm O Pm O O O O Pb O", "tags": "1011010101001010100110011001000000101001000111001101111100101101010111101222222221111221111221211111112211122121212122121112112122111222121222221111111111111111111", "positions_angstrom": [[4.604, 1.302, 10.758], [0.029, 0.477, 6.006], [4.35, 3.893, 9.273], [2.046, 2.219, 9.725], [0.359, 4.674, 5.367], [9.534, 2.568, 10.763], [9.82, 3.483, 7.389], [8.689, 1.337, 11.393], [0.684, 6.24, 7.576], [5.076, 0.15, 9.717], [0.181, 1.954, 5.354], [3.672, 9.9, 7.658], [10.166, 7.508, 9.798], [10.15, 7.222, 5.378], [5.557, 10.554, 16.534], [7.643, 7.976, 5.456], [10.318, 6.139, 8.969], [6.54, 6.491, 7.254], [8.519, 3.264, 5.086], [3.346, 8.804, 10.217], [1.403, 8.385, 11.727], [5.299, 6.483, 8.266], [2.772, 0.63, 7.057], [1.372, 6.764, 16.886], [8.317, 10.26, 11.06], [7.267, 3.893, 7.308], [9.726, 9.904, 8.527], [3.061, 5.41, 12.865], [4.418, 3.445, 7.757], [9.18, 8.419, 5.882], [9.658, 9.838, 5.207], [4.358, 3.107, 6.187], [4.987, 6.878, 5.175], [2.139, 1.494, 8.285], [0.224, 5.053, 11.745], [1.559, 10.446, 6.214], [3.326, 6.609, 11.773], [0.732, 6.16, 5.946], [6.57, 6.749, 5.665], [5.282, 8.033, 8.797], [3.713, 6.039, 5.838], [9.44, 8.628, 7.501], [3.912, 6.239, 7.442], [5.171, 2.784, 10.171], [4.346, 9.338, 9.064], [4.349, 4.434, 12.812], [8.556, 4.02, 8.263], [9.779, 0.637, 7.451], [5.243, 1.327, 12.224], [9.976, 6.248, 12.456], [2.232, 6.563, 5.445], [0.496, 2.209, 10.17], [5.194, 5.304, 9.42], [9.596, 9.36, 11.621], [8.488, 3.175, 9.641], [3.021, 8.196, 11.692], [7.074, 5.351, 5.015], [8.817, 5.601, 8.586], [3.669, 8.909, 12.97], [9.993, 3.36, 5.778], [9.732, 3.706, 11.897], [2.781, 3.7, 9.669], [3.708, 4.437, 5.49], [0.546, 9.79, 9.471], [3.584, 1.677, 6.098], [2.721, 6.002, 14.367], [7.146, 3.866, 5.684], [0.435, 8.857, 14.907], [0.441, 5.154, 10.099], [8.431, 10.146, 9.438], [0.257, 8.713, 10.682], [5.812, 2.971, 5.453], [9.882, 1.774, 14.897], [-0.12, 6.682, 23.453], [6.883, 6.682, 23.446], [3.382, 0.063, 21.975], [5.132, 2.728, 23.076], [6.882, 0.065, 21.977], [5.132, 4.198, 21.683], [8.634, 6.726, 21.49], [8.631, 2.727, 23.082], [9.07, 7.272, 15.815], [8.024, 1.192, 15.333], [8.317, 5.709, 17.769], [0.892, 1.074, 16.135], [5.133, 6.726, 21.49], [8.633, 4.198, 21.692], [4.197, 4.303, 18.337], [5.895, 3.127, 18.554], [0.41, 8.082, 18.958], [2.082, 4.928, 16.104], [6.883, 5.313, 21.973], [6.878, 3.875, 23.503], [8.042, 10.091, 14.234], [-0.118, 5.315, 21.978], [8.418, 6.879, 19.396], [3.859, 4.098, 16.37], [1.249, 3.205, 15.8], [7.796, 3.814, 18.368], [1.726, 9.854, 19.033], [-0.081, 5.442, 19.821], [1.494, 1.319, 18.045], [1.629, 1.478, 21.493], [1.631, 9.451, 21.692], [8.61, 0.274, 18.739], [-0.108, 0.061, 19.806], [5.156, 9.034, 16.089], [-0.12, 0.065, 21.979], [5.134, 1.475, 21.493], [4.811, 7.246, 19.485], [1.628, 6.729, 21.495], [3.021, 8.106, 19.145], [3.382, 5.314, 21.974], [7.106, 0.249, 17.055], [3.384, 6.68, 23.448], [3.484, 2.817, 19.479], [8.631, 9.45, 21.687], [3.383, 3.873, 23.501], [3.499, 5.614, 19.866], [5.133, 9.447, 21.686], [4.946, 1.399, 19.382], [6.823, 0.411, 19.758], [9.095, 2.366, 18.839], [-0.119, 1.432, 23.453], [6.647, 7.86, 19.307], [1.582, 6.473, 19.106], [1.632, 2.727, 23.079], [2.0, 4.618, 18.147], [6.88, 9.124, 23.503], [-0.121, 9.125, 23.504], [3.406, 0.124, 19.906], [8.621, 8.616, 18.13], [-0.199, 8.404, 16.872], [1.631, 7.977, 23.08], [3.383, 9.122, 23.502], [-0.118, 3.875, 23.506], [7.485, 2.708, 13.941], [6.882, 1.432, 23.452], [1.637, 9.527, 17.077], [3.381, 1.431, 23.448], [1.632, 4.2, 21.69], [8.631, 1.478, 21.496], [5.132, 7.976, 23.076], [8.631, 7.976, 23.076], [7.949, 3.15, 16.5], [7.124, 5.28, 19.902], [5.923, 9.473, 13.548], [5.677, 0.866, 15.099], [9.296, 3.962, 14.872], [6.912, 7.365, 16.514], [2.473, 0.501, 15.033], [1.035, 2.859, 19.517], [5.077, 6.153, 17.838], [2.607, 8.638, 15.173], [9.106, 8.018, 13.716], [1.675, 4.645, 12.381], [6.288, 3.401, 12.34], [9.667, 10.606, 16.883], [6.854, 7.536, 14.238], [7.005, 9.617, 11.604], [2.973, 1.375, 10.771], [3.804, 2.214, 14.619], [4.522, 0.725, 17.533]]}, "notes_on_the_results": {"known_limit": "Where our DFT code holds a lanthanide's 4f shell in the core, it uses pslibrary's PAW files with an added f projector. That projector was set by agreement with VASP, so a repeat in VASP isn't wholly independent. "}, "run_times": ["melt and quench of 2 cells with the learned potential PET-MAD, 64 runs (163 atoms): 2,333 to 4,987 s each on 4 vCPUs (AMD EPYC, Intel Xeon).", "r²SCAN relaxation in our DFT code, 128 runs (163 atoms): 156 to 1,598 s each on 16 vCPUs (AMD EPYC, Intel Xeon).", "HSE06 single point in our DFT code, 4 runs (163 atoms): 1,265 to 1,348 s each on 16 vCPUs (AMD EPYC, Intel Xeon)."]}